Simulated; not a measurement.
{"formula": "PdTe2Se2", "space_group": "C2/m", "property": "optical response and colour of a metal", "method": {"name": "r²SCAN+rVV10", "program": "dft", "known_error": "In our tests on 21 metals, its reflectance near 633 nm missed the measured one by 4 percentage points in the median, but by 19 to 28 in copper, TiN and AuAl₂, and in an earlier test by 38 in VN."}, "notes": ["The spectrum is that of independent particles, without local fields or spin–orbit coupling. The free electrons' damping isn't calculated, but taken as 0.1 eV. The transitions between bands are smeared by 0.1 eV, and their lifetimes, which would smooth peaks and dips, are left out.", "A reflectance is a flat surface's at normal incidence, and the colour is that of its mirror reflection in daylight. They and ε are means over polarisations. The film is free-standing and has that mean ε, and the sunlight is AM1.5G. The sphere is far smaller than the wavelength, and a value for a range is a mean over photon energy.", "Local fields would change ε most for light polarised perpendicular to its layers.", "The lowest plasmon is taken as the first energy at which ε₁ rises through zero with an ε₂ under 2, or under 5 if that zero is sharp. The strongest peak of energy loss can lie far higher. Over 8 eV ε₁ often grazes zero, so the plasmon can be many eV wide, and another zero could have counted. Its energy hasn't been tested against measurement."], "structure": {"cell": {"a": 10.279, "b": 4.048, "c": 6.582, "beta": 96.79}, "sites": [["Pd", "2a", 0, 0, 0], ["Te", "4i", 0.3881, 0, 0.7686], ["Se", "4i", 0.145, 0, 0.7142]], "relaxed_in": "r²SCAN+rVV10", "starting_structure": "a calculated one from the Alexandria database"}, "values": {"unscreened_plasma_energy_of_free_electrons_eV": 3.11, "least_unscreened_plasma_energy_over_polarisations_eV": 2.63, "polarisation_of_plasmon_and_onset": "in the direction in which the crystal conducts best", "lowest_plasmon_eV": 15.93, "interband_onset_eV": null, "reflectance_percent": {"450 nm": 46, "550 nm": 50, "633 nm": 57, "650 nm": 57}, "permittivity_at_633_nm": {"ε1": -3.8, "ε2": 15}, "interband_ε2": {"0.5 eV": 16, "0.75 eV": 27, "1 eV": 27, "1.25 eV": 28, "1.5 eV": 26, "2 eV": 14, "3 eV": 6.7, "5 eV": 4.6}, "plasmonic_quality_−ε1/ε2_at_633_nm": 0.25, "colour_CIELAB": {"L*": 77, "a*": 3, "b*": 6, "C*": 7}, "sunlight_absorbed_by_an_opaque_piece_percent": 47, "daylight_through_a_10_nm_film_percent": 35, "width_of_hyperbolic_range_eV": 0.0, "absorption_of_a_small_sphere_in_water_um2_per_um3": {"400 to 700 nm": 28, "700 to 1350 nm": 5.5}, "mean_interband_ε2_from_800_to_2500_nm": 26}, "ground_state": {"method": "r²SCAN+rVV10", "program": "dft", "energy_above_hull_meV_per_atom": 76, "magnetic_order": "none"}, "notes_on_the_results": {"notes": ["The free electrons' plasma energy is 3.11 eV (3.5 along a, 3.1 along b and 2.6 perpendicular to the ab plane). The plasmon is given for light polarised in the direction in which the crystal conducts best. That polarisation's ε₁ first rises through zero at 0.54 eV, but with an ε₂ of 34 that is too damped to count as a plasmon. The lowest zero that is sharp, or has little loss, is the plasmon at 15.93 eV.", "Up to 8 eV, the mean ε₂ of the transitions between bands has a local peak of 28 at 1.3 eV. For light polarised in the direction in which the crystal conducts best, the ε₂ of the transitions between bands is already over 1 at 0.3 eV, the lowest energy that is looked at, so no onset is given. A clear window, in which it stays under 1 just above the plasmon, is looked for only where the plasmon lies under 5 eV.", "At 633 nm, by axis, ε is −9.5 + 15i at 47° from c, −4.6 + 11i along b and 2.6 + 20i at 40° from a. Depending on the polarisation, the reflectance runs from 53 to 63%, a contrast of 10 points.", "Between 0.5 and 5 eV, a small sphere of it in water absorbs with its most prominent peak at 3.40 eV, where its cross-section for each volume is 44 μm² per μm³ and ε is −0.66 + 3.9i for the polarisation that absorbs most. The sphere's plasmon needs ε₁ near −3.5 and a small ε₂.", "From 4.36 eV to 8 eV, the highest that is looked at, ε₁ is negative for one polarisation and positive for another, and that is the widest of several such stretches. But to count as hyperbolic it has to be larger in size than ε₂ in both, and no such range is 0.05 eV wide. Within that stretch it comes nearest at 5.40 eV, where ε is −5.5 + 6.3i perpendicular to the bc plane and 3.6 + 2.9i along c."]}, "run_times": {"this_property": ["r²SCAN+rVV10 single point with independent-particle optics (5 atoms, 540 k-points, 270-point k-mesh for the optics, 85 bands, k·p interpolation between the k-points): 45 s on 4 vCPUs (AMD EPYC)."]}}